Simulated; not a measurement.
{"property": "binding of a point defect to a dislocation", "host": "Ge", "host_structure": "diamond-cubic", "dislocation": "90° Shockley partial", "burgers_vector": "1/6⟨112⟩, 2.32 Å long", "line": "⟨110⟩", "glide_plane": "{111}", "form": "glide set, with the single-period reconstruction, which in r²SCAN lies 0.05 eV/Å above the lowest form found", "defect": "In in place of Ge", "series": ["Substitutes for Ge, and its vacancy, at the 90° Shockley partial (single period) in Ge, by defect", "In in place of Ge at the dislocations of Ge, by dislocation", "Substitutional In at the 90° Shockley partial (single period) in diamond-cubic elements, by host"], "definition": "The defect's energy in the perfect crystal less that at its best place found at the core, each over the same cell without it, so that a positive value means attraction. The defect is defined by the atoms added and removed, and may take any shape. The main value has the Fermi level at the middle of each method's own gap, and on each side the charge that HSE06 makes stable there, among those found. The cores' own bands keep their filling.", "cell": "A periodic cell of 576 atoms, 16.1 Å long along the line, has two straight dislocations of opposite sign, joined by a ribbon of intrinsic stacking fault. Each lies 20 Å from the nearest other, and the cell was strained to cancel its mean stress, except along the line. One dislocation takes the defect.", "method": "Plane-wave PAW DFT in our DFT code, at 0 K, with no vibrations or spin–orbit coupling. Every run has a cutoff of 330 eV (the middle of its fade, and below the program's default for many elements), with our DFT code's larger frozen core for Ge, and Gaussian smearing of 0.01 eV. r²SCAN relaxed the structures, at its own lattice. The values in HSE06 and a dielectric-dependent r²SCAN hybrid (5.6% exact exchange, which is 1/ε∞ in r²SCAN) are single points on those. Each supercell's energy follows our DFT code's search for lower electronic states, magnetic ones included. The reference is a perfect supercell of 576 atoms with the same length along the line. Forces are under 0.02 eV/Å, at the k-point (¼, ¼, ¼). Charged cells have Kumagai and Oba's correction, with r²SCAN's static permittivity (a mean of 17.7), and the two cells are aligned by the potential at the atoms farthest from the cores. A charge counts only where our own test finds its carriers bound to the defect, and not spread through the cell or along a core. A carrier that only a hybrid's own relaxation would trap is missed.", "search": "At the core the learned potential PET-MAD made 66 relaxations, from unlike sites and from random leaps. At each charge of the main search another learned potential relaxed 46 starts. DFT relaxed 11 structures: the lowest of those and some sites picked for their strain or bonding, and at other charges its own lowest and some with a bond opened. The perfect crystal was searched likewise, with 3 in DFT.", "known_errors": "This kind of calculation missed its small check against measurements. In Si, r²SCAN binds neutral O 44% and neutral B 90% more strongly than measured, and neutral Au 53% more weakly, though measurements average over sites. A weaker check of sites, mostly against images of nitride alloys, passed with 9 of 10: in eight cases in GaN, AlN and diamond (four from one experiment) r²SCAN puts the solute on the observed side of the core, as its size alone would, and in GaN it picks the dislocation that gathers more Al, but not the one that gathers more Mg. Binding energies in other hosts, and the charge levels, are unchecked. In 15 repeats, a cell with 1.8 times the atoms changed r²SCAN's binding by 0.025 eV (3%) on average, and by up to 0.08 eV (20%) for a charged dopant in GaAs. In 5, a longer line changed it by 0.016 eV (1%) on average. In 29 random cases, two searches from different seeds, one twice as wide and neither with exchanges of atoms, gave main values within 0.05 eV in 25. For a vacancy and an interstitial in SiC they differed by 0.6 and 0.7 eV (19 and 66%). In 6 cases the energy at some charge differed by over 0.1 eV, so the other charges and the levels are less sure. On 67 bindings in 14 semiconductors, r²SCAN in VASP differed by 0.024 eV (2%) on average, and at most by 0.18 eV (43%), for Cu in InP. That leaves out five in which VASP ended in another spin state, and those in which it gave no value. In 58 tests of r²SCAN, PBEsol and RPBE on small cells, these settings gave forces within 0.5% of those at 600 eV with the default cores.", "doubts": ["Some of these results are doubtful; see the notes after them."], "charge": {"at_the_core": -1, "in_the_perfect_crystal": -1}, "binding_energy_eV": {"r²SCAN": 0.58, "HSE06": 0.59, "dielectric-dependent r²SCAN hybrid": 0.59}, "agreement": "All find attraction. They span 0.01 eV, or 2% of their mean size.", "by_charge": {"+1": {"r²SCAN at the core": "leaves holes in a band", "r²SCAN in the perfect crystal": "leaves holes in a band"}, "0": {"r²SCAN at the core": "leaves holes in a band", "r²SCAN in the perfect crystal": "leaves holes in a band"}, "−1": {"r²SCAN at the core": "4 Ge at 2.59–2.64 Å, 0.0 μB", "r²SCAN in the perfect crystal": "4 Ge at 2.56 Å, 0.0 μB", "binding_eV": {"r²SCAN": 0.58, "HSE06": 0.59}}}, "charge_levels": {"about": "Transitions between the charges that count, in eV above the perfect crystal's valence edge, so with no shallow, hydrogen-like ones. HSE06 has only the charges that r²SCAN makes stable, or nearly so, in or near its gap, at the core or in the crystal. The core's are given only within the window in which the clean core stays neutral, as judged by the clean array's bands and by opening a bond to trap two carriers.", "r²SCAN": {"crystal's_gap": 0.34, "in_the_perfect_crystal": "none found", "window": [0.02, 0.25], "at_the_core": "none found", "binding_eV_with_the_Fermi_level_at_the_window's_ends": [0.58, 0.58]}, "HSE06": {"crystal's_gap": 0.77, "in_the_perfect_crystal": "none found", "window": [0.04, 0.61], "at_the_core": "none found", "binding_eV_with_the_Fermi_level_at_the_window's_ends": [0.59, 0.59]}}, "by_place": {"about": "r²SCAN's binding at each unlike place that it relaxed, with the charge −1 there and in the perfect crystal.", "columns": ["x from the core's middle (Å)", "y", "the clean site's volume (% over the crystal's)", "nearest atoms", "binding (eV)"], "rows": [[0.7, 3.4, 7.0, "4 Ge at 2.59–2.64 Å", 0.58], [-1.6, 2.7, 6.2, "4 Ge at 2.59–2.63 Å", 0.41], [-2.1, 0.3, 1.7, "4 Ge at 2.55–2.63 Å", 0.29], [1.4, -0.7, -0.6, "4 Ge at 2.54–2.67 Å", 0.24], [10.1, 9.4, 0.1, "4 Ge at 2.56–2.57 Å", 0.02, "between the dislocations"], [-0.4, -4.0, -6.1, "4 Ge at 2.51–2.55 Å", -0.48]]}, "structures_in_r²SCAN": {"about": "Of the main states. Atoms are given in Å from the guest, with z along the line, and at the core y normal to {111}. The crystal's nearest neighbours are 2.46 Å apart. A Löwdin charge depends on its basis, and suits only a comparison of the two places.", "clean_core": {"period_ang": 4.02, "in_8.03_ang_of_line": {"rings_of_3_4_5_or_7_atoms": {"5": 2, "7": 6}, "atoms_without_their_four_usual_neighbours": {}}, "shortest_and_longest_bonds_ang": {"Ge–Ge": [2.4, 2.56]}, "least_and_greatest_bond_angle_deg": [96, 134]}, "at_the_core": {"ang_from_the_core's_middle": 3.5, "side": "away from the extra half-plane (stretched)", "clean_site's_Voronoi_volume_percent_over_the_crystal's": 7.0, "clean_site's_neighbours": {"Ge": 4}, "electron's_potential_energy_at_the_clean_site_over_the_far_atoms'_eV": -0.15, "nearest_atoms": "4 Ge at 2.59–2.64 Å", "ang_off_its_site": 0.05, "host_atoms_that_moved_over_0.3_bonds": 0, "Lowdin_charge_e": 0.06, "moment_added_to_the_cell_muB": 0.0, "charge_correction_eV": 0.04, "atoms": ["In 0.00 0.00 0.00", "Ge 1.39 -0.74 -2.06", "Ge 1.39 -0.76 2.10", "Ge 0.02 2.64 -0.04", "Ge -2.52 -0.76 -0.23", "Ge 1.76 -3.16 -1.66", "Ge 0.06 0.03 4.01", "Ge -3.62 0.13 1.79", "Ge 0.06 0.02 -4.05", "Ge -1.15 3.47 1.95", "Ge 0.69 -4.10 0.45", "Ge -1.15 3.47 -2.06", "Ge 3.67 0.18 -2.03", "Ge 3.67 0.18 2.05", "Ge 2.34 3.49 -0.04", "Ge -3.62 0.14 -2.22", "Ge -2.84 -3.19 -0.53", "Ge 1.75 -3.18 2.42"]}, "in_the_perfect_crystal": {"nearest_atoms": "4 Ge at 2.56 Å", "ang_off_its_site": 0.0, "host_atoms_that_moved_over_0.3_bonds": 0, "Lowdin_charge_e": 0.05, "moment_added_to_the_cell_muB": 0.0, "charge_correction_eV": 0.04, "atoms": ["In 0.00 0.00 0.00", "Ge 1.21 -0.86 2.09", "Ge 1.21 -0.86 -2.09", "Ge 0.00 2.56 0.00", "Ge -2.42 -0.86 0.00", "Ge 0.02 -0.01 4.03", "Ge 0.02 -0.01 -4.04", "Ge -3.51 -0.01 2.01", "Ge -2.35 -3.29 0.00", "Ge -1.16 3.32 2.01", "Ge -3.51 -0.01 -2.01", "Ge 2.32 3.32 0.00", "Ge 3.50 -0.01 2.04", "Ge -1.16 3.32 -2.01", "Ge 1.18 -3.29 2.04", "Ge 1.18 -3.29 -2.04", "Ge 3.50 -0.01 -2.04"]}}, "notes_on_the_results": {"doubts": ["Our DFT code warned of gap_may_close in HSE06 and the dielectric-dependent r²SCAN hybrid."]}, "run_times": ["r²SCAN relaxation of the host alone in the dipole's cell, with a search for lower electronic states, in our DFT code (576 atoms): 386 s on 32 vCPUs (AMD EPYC).", "a search of a defect's sites and shapes, with the learned potential PET-MAD, 2 runs (576 atoms): 273 to 394 s each on 16 vCPUs (AMD EPYC).", "r²SCAN relaxation of the defect in the dipole's cell, with a search for lower electronic states, in our DFT code, 11 runs (576 atoms): 28 to 37 s each on one H100.", "relaxations with a learned potential, and not DFT, 6 runs (576 atoms): 3 to 8 s each on one shared H100.", "HSE06 single point of the defect in the dipole's cell, with a search for lower electronic states, in our DFT code (576 atoms): 51 s on one H100.", "HSE06 single point of the host alone in the dipole's cell, with a search for lower electronic states, in our DFT code (576 atoms): 48 s on one H200.", "r²SCAN relaxation of carriers that the clean core traps, in the dipole's cell, with a search for lower electronic states, in our DFT code, 2 runs (576 atoms): 402 to 1,248 s each on 32 vCPUs (AMD EPYC).", "dielectric-dependent r²SCAN hybrid single point of the defect in the dipole's cell, with a search for lower electronic states, in our DFT code (576 atoms): 65 s on one H100.", "dielectric-dependent r²SCAN hybrid single point of the host alone in the dipole's cell, with a search for lower electronic states, in our DFT code (576 atoms): 57 s on one H200.", "r²SCAN relaxation of the host alone in the perfect supercell, with a search for lower electronic states, in our DFT code (576 atoms): 359 s on 32 vCPUs (AMD EPYC).", "r²SCAN relaxation of the defect in the perfect supercell, with a search for lower electronic states, in our DFT code, 3 runs (576 atoms): 28 to 54 s each on one H100.", "HSE06 single point of the defect in the perfect supercell, with a search for lower electronic states, in our DFT code (576 atoms): 56 s on one H100.", "HSE06 single point of the host alone in the perfect supercell, with a search for lower electronic states, in our DFT code (576 atoms): 46 s on one H200.", "dielectric-dependent r²SCAN hybrid single point of the defect in the perfect supercell, with a search for lower electronic states, in our DFT code (576 atoms): 62 s on one H100.", "dielectric-dependent r²SCAN hybrid single point of the host alone in the perfect supercell, with a search for lower electronic states, in our DFT code (576 atoms): 62 s on one H200."]}